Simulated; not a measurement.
{"formula": "C20H10ClFN2O", "space_group": "P-1", "property": "orbital make-up of the electronic states", "method": {"name": "r²SCAN+rVV10, with Löwdin's projections of the states", "program": "our DFT code", "known_error": "In our tests on 61 crystals, our DFT code and VASP agreed within 0.05 eV on a centre and 1 point on a share nine times in ten, but another choice of orbitals often changes a share by 10 to 60% of itself, and typically moves a centre by 0.1 eV, or by 0.3 for an early metal's d and 0.7 for a metal's p."}, "notes": ["Our DFT code projects the states on free atoms' orbitals, made orthogonal by Löwdin's method, and our own script averages over energy, so counts and shares are approximate.", "A shell's centre is the mean energy of the middle 80% of its filled states, over all its element's atoms, and its marks are the means around their 10% and 90% points. Its count includes its share of the bonds, so a formally empty shell has one too.", "Energies are from the valence-band top, and states are counted down to −12 eV. A shell may have gaps between its marks, so its centre is a mean and needn't be a level. Weight in a distant band can pull a mark far out, and the centre too.", "The shares of the highest filled and the lowest empty state are means over any states that are degenerate with them. Those within 0.3 eV can differ, since a flatter band nearby can outweigh that state.", "The rest of the states lies in shells that aren't named, such as most elements' outer s, or in no orbital, as between the atoms."], "caution": "Some of these results are doubtful; see the notes after them.", "structure": {"cell": {"a": 8.022, "b": 8.392, "c": 11.944, "alpha": 93.71, "beta": 101.1, "gamma": 113.2}, "sites": [["C", "2i", 0.0118, 0.3554, 0.1772], ["C", "2i", 0.0481, 0.3048, 0.077], ["C", "2i", 0.1002, 0.5282, 0.2377], ["C", "2i", 0.1684, 0.2518, 0.8354], ["C", "2i", 0.1803, 0.4333, 0.0308], ["C", "2i", 0.1946, 0.1273, 0.4464], ["C", "2i", 0.2088, 0.2391, 0.5421], ["C", "2i", 0.2282, 0.4048, 0.9271], ["C", "2i", 0.2311, 0.6536, 0.1957], ["C", "2i", 0.24, -0.0143, 0.4627], ["C", "2i", 0.2662, 0.2102, 0.654], ["C", "2i", 0.277, 0.613, 0.0916], ["C", "2i", 0.2987, 0.9557, 0.5735], ["C", "2i", 0.3113, 0.0673, 0.6687], ["C", "2i", 0.3573, 0.5453, 0.8927], ["C", "2i", 0.3916, 0.2056, 0.1958], ["C", "2i", 0.3884, 0.4966, 0.7863], ["C", "2i", 0.4215, 0.1564, 0.0921], ["C", "2i", 0.4474, 0.7153, 0.9563], ["C", "2i", 0.4847, 0.3795, 0.2595], ["H", "2i", 0.0222, 0.8301, 0.9658], ["H", "2i", 0.0601, 0.5573, 0.3154], ["H", "2i", 0.1405, 0.147, 0.3606], ["H", "2i", 0.2255, 0.8969, 0.3877], ["H", "2i", 0.3019, 0.7883, 0.2389], ["H", "2i", 0.2889, 0.1073, 0.2307], ["H", "2i", 0.3332, 0.8445, 0.5863], ["H", "2i", 0.3563, 0.0466, 0.7559], ["H", "2i", 0.35, 0.0222, 0.0482], ["H", "2i", 0.453, 0.409, 0.3405], ["O", "2i", 0.0535, 0.1018, 0.8268], ["N", "2i", 0.2726, 0.3178, 0.752], ["N", "2i", 0.406, 0.7466, 0.0566], ["Cl", "2i", 0.1456, 0.4119, 0.5205], ["F", "2i", 0.1162, 0.7627, 0.7781]], "relaxed_in": "r²SCAN+rVV10", "starting_structure": "a measured one from the Crystallography Open Database"}, "values": {"filled_shells": {"C 2p": {"electrons_per_atom": 2.6, "centre_eV": -5.23, "lower_mark_eV": -9.5, "upper_mark_eV": -1.3}, "H 1s": {"electrons_per_atom": 0.7, "centre_eV": -6.08, "lower_mark_eV": -9.8, "upper_mark_eV": -3.8}, "O 2p": {"electrons_per_atom": 4.6, "centre_eV": -3.84, "lower_mark_eV": -7.0, "upper_mark_eV": -1.2}, "N 2p": {"electrons_per_atom": 3.4, "centre_eV": -4.73, "lower_mark_eV": -10.1, "upper_mark_eV": -0.9}, "Cl 3p": {"electrons_per_atom": 5.1, "centre_eV": -3.8, "lower_mark_eV": -7.1, "upper_mark_eV": -1.9}, "F 2p": {"electrons_per_atom": 5.2, "centre_eV": -6.27, "lower_mark_eV": -9.4, "upper_mark_eV": -3.5}}, "shares_within_0.3_eV_of_the_valence_band_top_percent": {"C 2p": 72, "N 2p": 15, "O 2p": 10, "F 2p": 1, "the rest": 1}, "shares_within_0.3_eV_of_the_conduction_band_bottom_percent": {"C 2p": 71, "N 2p": 17, "O 2p": 8, "F 2p": 1, "the rest": 2}, "shares_of_the_highest_filled_state_percent": {"C 2p": 73, "N 2p": 15, "O 2p": 9, "F 2p": 1, "the rest": 1}, "shares_of_the_lowest_empty_state_percent": {"C 2p": 70, "N 2p": 20, "O 2p": 7, "F 2p": 1, "the rest": 2}}, "ground_state": {"method": "r²SCAN+rVV10", "program": "our DFT code", "energy_above_hull_meV_per_atom": 304, "magnetic_order": "none"}, "notes_on_the_results": {"notes": ["What a shell has below the lowest energy that is counted, as in the 2s bands of N, O and F, is left out, so its count can be short. That limit may run through a band here, so the marks and centres of N 2p may depend on it.", "The remaining notes are on the crystal's structure and ground state.", "Its volume ends 6% smaller than in the measured structure from which it began. The calculation leaves out thermal and zero-point expansion.", "In our tests on crystals of molecules, so narrow a gap in r²SCAN+rVV10 was typically 25 to 40% narrower than HSE06's, which may itself be too narrow."]}, "run_times": {"this_property": ["Our DFT code, r²SCAN+rVV10 single point with density of states (70 atoms, 48 k-points, 320-point k-mesh for the density of states): 6.7 min on 16 vCPUs (Intel Xeon)."]}}